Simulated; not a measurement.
{"material": "amorphous Hf₀.₈Nb₀.₂O₂.₁ on GaN", "family": "amorphous insulators on GaN and silicon carbide", "design": {"channel": "GaN", "host": "Hf", "guest": "Nb", "share": 0.2, "nitrogen": 0}, "what": "one periodic stack of amorphous Hf₀.₈Nb₀.₂O₂.₁ and GaN(0001), with two interfaces", "formula": "Ga120Hf24Nb6H18N120O72", "method": "Quenched from the melt with the learned potential PET-MAD, and partly relaxed in r²SCAN with the channel's inner planes held. The barriers use this stack's line-up, HSE06 edges for the channel, and dielectric-dependent PBE0 edges for the vibrating glass. The channel is two mirrored halves, whose backs are capped with hydrogen and face each other across a gap.", "check_against_measurements": {"summary": "Barriers for holes were compared with 18 photoemission values from three groups, mostly of simple oxides on GaN. A change of insulator within one group's values was 0.63 eV off, against 1.03 eV for predicting no change, but among the metal oxides alone it was hardly better than predicting no change. Barriers for electrons failed the same check (1.6 eV off, no better than no change), and oxynitrides, the interface's own dipole and the other properties are unchecked.", "properties": {"barrier for holes": {"bar": "missed, with an error in a change of 0.63 eV, where 0.5 was allowed and predicting no change gives 1.03", "least_change_taken_as_resolved": "0.65 eV"}}, "failed": {"barrier for electrons": "an error in a change of 1.63 eV, against a bar of 0.50 and 1.60 for predicting no change"}}, "known_limit": "Against 12 measured cases on GaN and SiC, ten of this method's conduction edges were within about 0.8 eV, as often high as low. MgO's was about 3 eV too low, and that of an oxide of Al and Ti 1.5 eV too high. So a change in the barrier for electrons between insulators was no better than predicting none.", "caveats": ["By our own rule, a cell is partly crystallised if its cations' strongest Bragg peak is over half a perfect crystal's. Glassy ones have 0.15 to 0.4 of it, and some lie between.", "The hybrid's gaps of these glasses can miss those of real films by about 2 eV either way. Silica's is 9.9 eV against a measured 8.9 (Afanas'ev and Stesmans, 2000), and MgO's barriers on GaN are 2.3 eV for holes and 0.1 for electrons, against a measured 1.2 and 2.8 (Supardan and colleagues, 2019)."], "against_photoemission": "This very pair wasn't compared. In the check's HfO₂ on GaN, the barrier for holes is 0.31 eV above the median of 2 series of measurements (whose values span 1.3 eV). This design may miss by another amount.", "quench_ps": 13.8, "partly_crystallised": false, "strongest_bragg_peak_of_the_cations": 0.404, "barriers_ev": {"electrons": 1.449, "holes": 0.949}, "r2scan_gap_at_one_k_point_ev": 2.366, "largest_force_left_ev_angstrom": 0.09, "structure_from_learned_potential": {"lattice_angstrom": [[9.567, 5.524, 0.0], [-9.567, 5.524, 0.0], [0.0, 0.0, 44.304]], "sites_fractional": [["Ga", 0.0017, 0.5002, 0.6313], ["Ga", 0.165, 0.8373, 0.6324], ["Ga", 0.9979, 0.003, 0.6332], ["Ga", 0.1707, 0.3414, 0.6328], ["Ga", 0.3364, 0.6718, 0.6331], ["Ga", 0.3354, 0.1741, 0.6332], ["Ga", 0.4994, 0.5049, 0.6339], ["Ga", 0.6682, 0.8401, 0.6334], ["Ga", 0.4996, 0.0012, 0.632], ["Ga", 0.6654, 0.3375, 0.6329], ["Ga", 0.8367, 0.6696, 0.6324], ["Ga", 0.8363, 0.1695, 0.6332], ["N", 0.1685, 0.6712, 0.6193], ["N", 0.3338, 0.0054, 0.6188], ["N", 0.1673, 0.1709, 0.6198], ["N", 0.3364, 0.506, 0.618], ["N", 0.5014, 0.8369, 0.6178], ["N", 0.5007, 0.3393, 0.6185], ["N", 0.6684, 0.671, 0.6204], ["N", 0.833, 0.0023, 0.6181], ["N", 0.6671, 0.1704, 0.6199], ["N", 0.8334, 0.5015, 0.6181], ["N", 0.9998, 0.8367, 0.6178], ["N", 0.0026, 0.3352, 0.6174], ["Ga", 0.1674, 0.6674, 0.5748], ["Ga", 0.3334, 0.0008, 0.5747], ["Ga", 0.1665, 0.1671, 0.5752], ["Ga", 0.3338, 0.5006, 0.5745], ["Ga", 0.5002, 0.8334, 0.5743], ["Ga", 0.5, 0.3342, 0.5747], ["Ga", 0.6668, 0.6673, 0.5753], ["Ga", 0.8333, 0.0001, 0.5746], ["Ga", 0.6671, 0.1672, 0.5751], ["Ga", 0.8331, 0.5, 0.5744], ["Ga", 0.0001, 0.8338, 0.5744], ["Ga", 0.0004, 0.3332, 0.5742], ["N", 0.0, 0.5, 0.5602], ["N", 0.1667, 0.8333, 0.5602], ["N", 0.0, 0.0, 0.5602], ["N", 0.1667, 0.3333, 0.5602], ["N", 0.3333, 0.6667, 0.5602], ["N", 0.3333, 0.1667, 0.5602], ["N", 0.5, 0.5, 0.5602], ["N", 0.6667, 0.8333, 0.5602], ["N", 0.5, 0.0, 0.5602], ["N", 0.6667, 0.3333, 0.5602], ["N", 0.8333, 0.6667, 0.5602], ["N", 0.8333, 0.1667, 0.5602], ["Ga", 0.0, 0.5, 0.516], ["Ga", 0.1667, 0.8333, 0.516], ["Ga", 0.0, 0.0, 0.516], ["Ga", 0.1667, 0.3333, 0.516], ["Ga", 0.3333, 0.6667, 0.516], ["Ga", 0.3333, 0.1667, 0.516], ["Ga", 0.5, 0.5, 0.516], ["Ga", 0.6667, 0.8333, 0.516], ["Ga", 0.5, 0.0, 0.516], ["Ga", 0.6667, 0.3333, 0.516], ["Ga", 0.8333, 0.6667, 0.516], ["Ga", 0.8333, 0.1667, 0.516], ["N", 0.1667, 0.6667, 0.5016], ["N", 0.3333, 1.0, 0.5016], ["N", 0.1667, 0.1667, 0.5016], ["N", 0.3333, 0.5, 0.5016], ["N", 0.5, 0.8333, 0.5016], ["N", 0.5, 0.3333, 0.5016], ["N", 0.6667, 0.6667, 0.5016], ["N", 0.8333, 1.0, 0.5016], ["N", 0.6667, 0.1667, 0.5016], ["N", 0.8333, 0.5, 0.5016], ["N", 0.0, 0.8333, 0.5016], ["N", 1.0, 0.3333, 0.5016], ["Ga", 0.1667, 0.6667, 0.4574], ["Ga", 0.3333, 1.0, 0.4574], ["Ga", 0.1667, 0.1667, 0.4574], ["Ga", 0.3333, 0.5, 0.4574], ["Ga", 0.5, 0.8333, 0.4574], ["Ga", 0.5, 0.3333, 0.4574], ["Ga", 0.6667, 0.6667, 0.4574], ["Ga", 0.8333, 1.0, 0.4574], ["Ga", 0.6667, 0.1667, 0.4574], ["Ga", 0.8333, 0.5, 0.4574], ["Ga", 0.0, 0.8333, 0.4574], ["Ga", 1.0, 0.3333, 0.4574], ["N", 0.0, 0.5, 0.443], ["N", 0.1667, 0.8333, 0.443], ["N", 0.0, 0.0, 0.443], ["N", 0.1667, 0.3333, 0.443], ["N", 0.3333, 0.6667, 0.443], ["N", 0.3333, 0.1667, 0.443], ["N", 0.5, 0.5, 0.443], ["N", 0.6667, 0.8333, 0.443], ["N", 0.5, 0.0, 0.443], ["N", 0.6667, 0.3333, 0.443], ["N", 0.8333, 0.6667, 0.443], ["N", 0.8333, 0.1667, 0.443], ["Ga", 0.0, 0.5, 0.3988], ["Ga", 0.1667, 0.8333, 0.3988], ["Ga", 0.0, 0.0, 0.3988], ["Ga", 0.1667, 0.3333, 0.3988], ["Ga", 0.3333, 0.6667, 0.3988], ["Ga", 0.3333, 0.1667, 0.3988], ["Ga", 0.5, 0.5, 0.3988], ["Ga", 0.6667, 0.8333, 0.3988], ["Ga", 0.5, 0.0, 0.3988], ["Ga", 0.6667, 0.3333, 0.3988], ["Ga", 0.8333, 0.6667, 0.3988], ["Ga", 0.8333, 0.1667, 0.3988], ["N", 0.1667, 0.6667, 0.3844], ["N", 0.3333, 1.0, 0.3844], ["N", 0.1667, 0.1667, 0.3844], ["N", 0.3333, 0.5, 0.3844], ["N", 0.5, 0.8333, 0.3844], ["N", 0.5, 0.3333, 0.3844], ["N", 0.6667, 0.6667, 0.3844], ["N", 0.8333, 1.0, 0.3844], ["N", 0.6667, 0.1667, 0.3844], ["N", 0.8333, 0.5, 0.3844], ["N", 0.0, 0.8333, 0.3844], ["N", 1.0, 0.3333, 0.3844], ["H", 0.3333, 1.0, 0.3613], ["H", 0.1667, 0.1667, 0.3613], ["H", 0.3333, 0.5, 0.3613], ["H", 0.5, 0.8333, 0.3613], ["H", 0.6667, 0.6667, 0.3613], ["H", 0.6667, 0.1667, 0.3613], ["H", 0.8333, 0.5, 0.3613], ["H", 0.0, 0.8333, 0.3613], ["H", 1.0, 0.3333, 0.3613], ["Ga", 0.9983, 0.4939, 0.0001], ["Ga", 0.1676, 0.8304, 0.999], ["Ga", 0.0044, 0.0003, 0.9986], ["Ga", 0.1634, 0.3275, 0.0001], ["Ga", 0.3337, 0.6635, 0.0075], ["Ga", 0.3349, 0.1688, 0.0002], ["Ga", 0.5016, 0.5014, 0.9998], ["Ga", 0.6728, 0.831, 0.0009], ["Ga", 0.4944, 0.0015, 0.9984], ["Ga", 0.666, 0.3321, 0.0009], ["Ga", 0.8305, 0.6594, 0.001], ["Ga", 0.8284, 0.157, 0.9997], ["N", 0.1647, 0.6615, 0.0149], ["N", 0.3297, 0.9985, 0.0145], ["N", 0.1691, 0.1672, 0.0152], ["N", 0.33, 0.495, 0.0149], ["N", 0.5013, 0.8349, 0.0126], ["N", 0.5018, 0.3352, 0.0147], ["N", 0.6676, 0.6649, 0.0161], ["N", 0.8377, 0.9978, 0.0151], ["N", 0.663, 0.1624, 0.0139], ["N", 0.8345, 0.4946, 0.0153], ["N", 0.0002, 0.8292, 0.0129], ["N", 0.9959, 0.3263, 0.0138], ["Ga", 0.1646, 0.6662, 0.0594], ["Ga", 0.3328, 0.0001, 0.0584], ["Ga", 0.1669, 0.1664, 0.0586], ["Ga", 0.3329, 0.4972, 0.0594], ["Ga", 0.5023, 0.8358, 0.0588], ["Ga", 0.5003, 0.3336, 0.0586], ["Ga", 0.667, 0.6663, 0.0591], ["Ga", 0.8351, 0.0003, 0.0586], ["Ga", 0.6664, 0.1663, 0.0582], ["Ga", 0.8333, 0.4993, 0.059], ["Ga", 0.0001, 0.8335, 0.0578], ["Ga", 0.9992, 0.332, 0.0582], ["N", 0.0, 0.5, 0.0731], ["N", 0.1667, 0.8333, 0.0731], ["N", 0.0, 0.0, 0.0731], ["N", 0.1667, 0.3333, 0.0731], ["N", 0.3333, 0.6667, 0.0731], ["N", 0.3333, 0.1667, 0.0731], ["N", 0.5, 0.5, 0.0731], ["N", 0.6667, 0.8333, 0.0731], ["N", 0.5, 0.0, 0.0731], ["N", 0.6667, 0.3333, 0.0731], ["N", 0.8333, 0.6667, 0.0731], ["N", 0.8333, 0.1667, 0.0731], ["Ga", 0.0, 0.5, 0.1172], ["Ga", 0.1667, 0.8333, 0.1172], ["Ga", 0.0, 0.0, 0.1172], ["Ga", 0.1667, 0.3333, 0.1172], ["Ga", 0.3333, 0.6667, 0.1172], ["Ga", 0.3333, 0.1667, 0.1172], ["Ga", 0.5, 0.5, 0.1172], ["Ga", 0.6667, 0.8333, 0.1172], ["Ga", 0.5, 0.0, 0.1172], ["Ga", 0.6667, 0.3333, 0.1172], ["Ga", 0.8333, 0.6667, 0.1172], ["Ga", 0.8333, 0.1667, 0.1172], ["N", 0.1667, 0.6667, 0.1317], ["N", 0.3333, 1.0, 0.1317], ["N", 0.1667, 0.1667, 0.1317], ["N", 0.3333, 0.5, 0.1317], ["N", 0.5, 0.8333, 0.1317], ["N", 0.5, 0.3333, 0.1317], ["N", 0.6667, 0.6667, 0.1317], ["N", 0.8333, 1.0, 0.1317], ["N", 0.6667, 0.1667, 0.1317], ["N", 0.8333, 0.5, 0.1317], ["N", 0.0, 0.8333, 0.1317], ["N", 1.0, 0.3333, 0.1317], ["Ga", 0.1667, 0.6667, 0.1759], ["Ga", 0.3333, 1.0, 0.1759], ["Ga", 0.1667, 0.1667, 0.1759], ["Ga", 0.3333, 0.5, 0.1759], ["Ga", 0.5, 0.8333, 0.1759], ["Ga", 0.5, 0.3333, 0.1759], ["Ga", 0.6667, 0.6667, 0.1759], ["Ga", 0.8333, 1.0, 0.1759], ["Ga", 0.6667, 0.1667, 0.1759], ["Ga", 0.8333, 0.5, 0.1759], ["Ga", 0.0, 0.8333, 0.1759], ["Ga", 1.0, 0.3333, 0.1759], ["N", 0.0, 0.5, 0.1903], ["N", 0.1667, 0.8333, 0.1903], ["N", 0.0, 0.0, 0.1903], ["N", 0.1667, 0.3333, 0.1903], ["N", 0.3333, 0.6667, 0.1903], ["N", 0.3333, 0.1667, 0.1903], ["N", 0.5, 0.5, 0.1903], ["N", 0.6667, 0.8333, 0.1903], ["N", 0.5, 0.0, 0.1903], ["N", 0.6667, 0.3333, 0.1903], ["N", 0.8333, 0.6667, 0.1903], ["N", 0.8333, 0.1667, 0.1903], ["Ga", 0.0, 0.5, 0.2345], ["Ga", 0.1667, 0.8333, 0.2345], ["Ga", 0.0, 0.0, 0.2345], ["Ga", 0.1667, 0.3333, 0.2345], ["Ga", 0.3333, 0.6667, 0.2345], ["Ga", 0.3333, 0.1667, 0.2345], ["Ga", 0.5, 0.5, 0.2345], ["Ga", 0.6667, 0.8333, 0.2345], ["Ga", 0.5, 0.0, 0.2345], ["Ga", 0.6667, 0.3333, 0.2345], ["Ga", 0.8333, 0.6667, 0.2345], ["Ga", 0.8333, 0.1667, 0.2345], ["N", 0.1667, 0.6667, 0.2489], ["N", 0.3333, 1.0, 0.2489], ["N", 0.1667, 0.1667, 0.2489], ["N", 0.3333, 0.5, 0.2489], ["N", 0.5, 0.8333, 0.2489], ["N", 0.5, 0.3333, 0.2489], ["N", 0.6667, 0.6667, 0.2489], ["N", 0.8333, 1.0, 0.2489], ["N", 0.6667, 0.1667, 0.2489], ["N", 0.8333, 0.5, 0.2489], ["N", 0.0, 0.8333, 0.2489], ["N", 1.0, 0.3333, 0.2489], ["H", 0.3333, 1.0, 0.272], ["H", 0.1667, 0.1667, 0.272], ["H", 0.3333, 0.5, 0.272], ["H", 0.5, 0.8333, 0.272], ["H", 0.6667, 0.6667, 0.272], ["H", 0.6667, 0.1667, 0.272], ["H", 0.8333, 0.5, 0.272], ["H", 0.0, 0.8333, 0.272], ["H", 1.0, 0.3333, 0.272], ["O", 0.6697, 0.3325, 0.8974], ["Nb", 0.8197, 0.6412, 0.7571], ["Nb", 0.2075, 0.6212, 0.8159], ["O", 0.546, 0.5304, 0.9002], ["Hf", 0.3305, 0.0094, 0.6977], ["Hf", 0.9197, 0.7135, 0.8273], ["O", 0.6288, 0.0961, 0.9115], ["Hf", 0.1651, 0.3152, 0.8528], ["O", 0.4582, 0.0078, 0.957], ["O", 0.1323, 0.4625, 0.7865], ["O", 0.3542, 0.1946, 0.959], ["Hf", 0.9844, 0.8438, 0.6995], ["O", 0.2972, 0.8929, 0.8962], ["O", 0.2125, 0.5125, 0.8478], ["O", 0.8136, 0.6043, 0.9067], ["O", 0.9822, 0.9801, 0.6738], ["O", 0.7717, 0.7106, 0.8561], ["O", 0.9627, 0.2334, 0.8516], ["O", 0.663, 0.3671, 0.6749], ["O", 0.8622, 0.1743, 0.6733], ["Hf", 0.536, 0.0775, 0.7562], ["O", 0.6623, 0.323, 0.9579], ["O", 0.8393, 0.7898, 0.7338], ["O", 0.1826, 0.7117, 0.7727], ["O", 0.6474, 0.0163, 0.7281], ["O", 0.16, 0.9561, 0.7265], ["O", 0.4722, 0.9751, 0.6739], ["O", 0.1579, 0.3238, 0.9577], ["O", 0.5064, 0.8337, 0.9277], ["Hf", 0.8829, 0.9141, 0.8748], ["O", 0.4764, 0.6976, 0.7244], ["O", 0.3495, 0.1614, 0.9048], ["Hf", 0.1062, 0.426, 0.9267], ["O", 0.3639, 0.6792, 0.6743], ["O", 0.5038, 0.5395, 0.9605], ["O", 0.866, 0.6666, 0.6741], ["O", 0.1772, 0.5067, 0.7223], ["O", 0.8423, 0.9582, 0.8349], ["Hf", 0.5103, 0.1786, 0.93], ["O", 0.1624, 0.8618, 0.6739], ["Nb", 0.3428, 0.5322, 0.7033], ["O", 0.8005, 0.6104, 0.961], ["O", 0.2367, 0.1765, 0.8499], ["O", 0.1876, 0.3792, 0.674], ["O", 0.6399, 0.0398, 0.7917], ["O", 0.4796, 0.1802, 0.7252], ["O", 0.7903, 0.1082, 0.9595], ["O", 0.737, 0.8264, 0.9072], ["O", 0.1959, 0.8019, 0.9592], ["O", 0.3701, 0.3994, 0.7282], ["Hf", 0.0504, 0.5269, 0.754], ["O", 0.9269, 0.3793, 0.9047], ["O", 0.8756, 0.4944, 0.7777], ["Hf", 0.6659, 0.65, 0.9344], ["O", 0.0684, 0.2215, 0.7308], ["O", 0.5534, 0.3768, 0.8359], ["Hf", 0.187, 0.8993, 0.7676], ["O", 0.6477, 0.0285, 0.8529], ["Hf", 0.6673, 0.5076, 0.8725], ["Hf", 0.8452, 0.49, 0.6972], ["O", 0.3828, 0.9115, 0.7298], ["Hf", 0.5026, 0.3564, 0.7048], ["O", 0.4791, 0.494, 0.6759], ["Hf", 0.8257, 0.4647, 0.9319], ["Hf", 0.1888, 0.1723, 0.9322], ["O", 0.7677, 0.2647, 0.8312], ["Hf", 0.7203, 0.3908, 0.8093], ["O", 0.2255, 0.1088, 0.7802], ["O", 0.9899, 0.4778, 0.9581], ["Hf", 0.226, 0.0126, 0.8737], ["O", 0.7349, 0.6035, 0.795], ["O", 0.9796, 0.1666, 0.7899], ["O", 0.8403, 0.0766, 0.8974], ["O", 0.9905, 0.7947, 0.7839], ["O", 0.0748, 0.0284, 0.8986], ["O", 0.551, 0.2449, 0.7856], ["O", 0.2855, 0.3438, 0.8084], ["Nb", 0.5357, 0.8698, 0.7028], ["O", 0.2416, 0.6224, 0.9226], ["Nb", 0.7057, 0.9721, 0.9292], ["Hf", 0.4897, 0.9691, 0.825], ["O", 0.3634, 0.1879, 0.6753], ["Hf", 0.1569, 0.2489, 0.7707], ["Nb", 0.3272, 0.8172, 0.9302], ["Hf", 0.0067, 0.3049, 0.6996], ["O", 0.099, 0.6886, 0.8299], ["O", 0.3781, 0.9772, 0.7861], ["O", 0.3925, 0.7652, 0.8204], ["O", 0.051, 0.0321, 0.959], ["O", 0.8324, 0.5206, 0.8439], ["O", 0.9853, 0.4747, 0.6723], ["Hf", 0.7745, 0.2111, 0.8787], ["O", 0.976, 0.6509, 0.7283], ["O", 0.0401, 0.8775, 0.8537], ["O", 0.7058, 0.8333, 0.9605], ["O", 0.6531, 0.862, 0.6746], ["Hf", 0.823, 0.1083, 0.8176], ["O", 0.8948, 0.3729, 0.7255], ["Hf", 0.3774, 0.2225, 0.8146], ["O", 0.6904, 0.492, 0.729], ["O", 0.1736, 0.3203, 0.8991], ["O", 0.3823, 0.0607, 0.8412]]}, "structure_after_r2scan": {"lattice_angstrom": [[9.567, 5.524, 0.0], [-9.567, 5.524, 0.0], [0.0, 0.0, 44.304]], "sites_fractional": [["Ga", 0.0016, 0.4985, 0.6315], ["Ga", 0.1651, 0.8355, 0.6325], ["Ga", 0.9979, 0.0011, 0.6335], ["Ga", 0.1706, 0.3398, 0.633], ["Ga", 0.337, 0.6703, 0.633], ["Ga", 0.3352, 0.1715, 0.6334], ["Ga", 0.4992, 0.5029, 0.6339], ["Ga", 0.6685, 0.8388, 0.6334], ["Ga", 0.5001, 0.9993, 0.6319], ["Ga", 0.6652, 0.3355, 0.633], ["Ga", 0.8367, 0.668, 0.6324], ["Ga", 0.8366, 0.1678, 0.6333], ["N", 0.1687, 0.6695, 0.6194], ["N", 0.334, 0.0035, 0.6188], ["N", 0.1675, 0.1695, 0.62], ["N", 0.3364, 0.5042, 0.6181], ["N", 0.5016, 0.8353, 0.6177], ["N", 0.5004, 0.3374, 0.6187], ["N", 0.6682, 0.6693, 0.6204], ["N", 0.8336, 0.0011, 0.6181], ["N", 0.6675, 0.169, 0.6198], ["N", 0.8333, 0.4999, 0.6182], ["N", 1.0, 0.8351, 0.6179], ["N", 0.003, 0.3339, 0.6175], ["Ga", 0.1673, 0.6672, 0.5749], ["Ga", 0.3334, 0.0007, 0.5748], ["Ga", 0.1666, 0.167, 0.5753], ["Ga", 0.3337, 0.5004, 0.5746], ["Ga", 0.5003, 0.8334, 0.5743], ["Ga", 0.5, 0.334, 0.5748], ["Ga", 0.6667, 0.6671, 0.5754], ["Ga", 0.8334, 0.0001, 0.5747], ["Ga", 0.6672, 0.1672, 0.5751], ["Ga", 0.8332, 0.4999, 0.5745], ["Ga", 0.9999, 0.8338, 0.5745], ["Ga", 0.0005, 0.333, 0.5743], ["N", 0.0, 0.5, 0.5602], ["N", 0.1667, 0.8333, 0.5602], ["N", 0.0, 0.0, 0.5602], ["N", 0.1667, 0.3333, 0.5602], ["N", 0.3333, 0.6667, 0.5602], ["N", 0.3333, 0.1667, 0.5602], ["N", 0.5, 0.5, 0.5602], ["N", 0.6667, 0.8333, 0.5602], ["N", 0.5, 0.0, 0.5602], ["N", 0.6667, 0.3333, 0.5602], ["N", 0.8333, 0.6667, 0.5602], ["N", 0.8333, 0.1667, 0.5602], ["Ga", 0.0, 0.5, 0.516], ["Ga", 0.1667, 0.8333, 0.516], ["Ga", 0.0, 0.0, 0.516], ["Ga", 0.1667, 0.3333, 0.516], ["Ga", 0.3333, 0.6667, 0.516], ["Ga", 0.3333, 0.1667, 0.516], ["Ga", 0.5, 0.5, 0.516], ["Ga", 0.6667, 0.8333, 0.516], ["Ga", 0.5, 0.0, 0.516], ["Ga", 0.6667, 0.3333, 0.516], ["Ga", 0.8333, 0.6667, 0.516], ["Ga", 0.8333, 0.1667, 0.516], ["N", 0.1667, 0.6667, 0.5016], ["N", 0.3333, 1.0, 0.5016], ["N", 0.1667, 0.1667, 0.5016], ["N", 0.3333, 0.5, 0.5016], ["N", 0.5, 0.8333, 0.5016], ["N", 0.5, 0.3333, 0.5016], ["N", 0.6667, 0.6667, 0.5016], ["N", 0.8333, 1.0, 0.5016], ["N", 0.6667, 0.1667, 0.5016], ["N", 0.8333, 0.5, 0.5016], ["N", 0.0, 0.8333, 0.5016], ["N", 1.0, 0.3333, 0.5016], ["Ga", 0.1667, 0.6667, 0.4574], ["Ga", 0.3333, 1.0, 0.4574], ["Ga", 0.1667, 0.1667, 0.4574], ["Ga", 0.3333, 0.5, 0.4574], ["Ga", 0.5, 0.8333, 0.4574], ["Ga", 0.5, 0.3333, 0.4574], ["Ga", 0.6667, 0.6667, 0.4574], ["Ga", 0.8333, 1.0, 0.4574], ["Ga", 0.6667, 0.1667, 0.4574], ["Ga", 0.8333, 0.5, 0.4574], ["Ga", 0.0, 0.8333, 0.4574], ["Ga", 1.0, 0.3333, 0.4574], ["N", 0.0, 0.5, 0.443], ["N", 0.1667, 0.8333, 0.443], ["N", 0.0, 0.0, 0.443], ["N", 0.1667, 0.3333, 0.443], ["N", 0.3333, 0.6667, 0.443], ["N", 0.3333, 0.1667, 0.443], ["N", 0.5, 0.5, 0.443], ["N", 0.6667, 0.8333, 0.443], ["N", 0.5, 0.0, 0.443], ["N", 0.6667, 0.3333, 0.443], ["N", 0.8333, 0.6667, 0.443], ["N", 0.8333, 0.1667, 0.443], ["Ga", 0.0, 0.5, 0.3988], ["Ga", 0.1667, 0.8333, 0.3988], ["Ga", 0.0, 0.0, 0.3988], ["Ga", 0.1667, 0.3333, 0.3988], ["Ga", 0.3333, 0.6667, 0.3988], ["Ga", 0.3333, 0.1667, 0.3988], ["Ga", 0.5, 0.5, 0.3988], ["Ga", 0.6667, 0.8333, 0.3988], ["Ga", 0.5, 0.0, 0.3988], ["Ga", 0.6667, 0.3333, 0.3988], ["Ga", 0.8333, 0.6667, 0.3988], ["Ga", 0.8333, 0.1667, 0.3988], ["N", 0.1667, 0.6667, 0.3844], ["N", 0.3333, 1.0, 0.3844], ["N", 0.1667, 0.1667, 0.3844], ["N", 0.3333, 0.5, 0.3844], ["N", 0.5, 0.8333, 0.3844], ["N", 0.5, 0.3333, 0.3844], ["N", 0.6667, 0.6667, 0.3844], ["N", 0.8333, 1.0, 0.3844], ["N", 0.6667, 0.1667, 0.3844], ["N", 0.8333, 0.5, 0.3844], ["N", 0.0, 0.8333, 0.3844], ["N", 1.0, 0.3333, 0.3844], ["H", 0.3333, 1.0, 0.3613], ["H", 0.1667, 0.1667, 0.3613], ["H", 0.3333, 0.5, 0.3613], ["H", 0.5, 0.8333, 0.3613], ["H", 0.6667, 0.6667, 0.3613], ["H", 0.6667, 0.1667, 0.3613], ["H", 0.8333, 0.5, 0.3613], ["H", 0.0, 0.8333, 0.3613], ["H", 1.0, 0.3333, 0.3613], ["Ga", 0.9969, 0.4943, 0.0001], ["Ga", 0.1672, 0.8308, 0.9994], ["Ga", 0.0035, 0.0011, 0.9985], ["Ga", 0.1623, 0.3281, 0.9998], ["Ga", 0.333, 0.6641, 0.007], ["Ga", 0.3334, 0.1694, 0.0], ["Ga", 0.5008, 0.5018, 0.9998], ["Ga", 0.6718, 0.8315, 0.0008], ["Ga", 0.4932, 0.0025, 0.9982], ["Ga", 0.6649, 0.3324, 0.0007], ["Ga", 0.8293, 0.6598, 0.0008], ["Ga", 0.8274, 0.1573, 0.9996], ["N", 0.1638, 0.6614, 0.0151], ["N", 0.3291, 0.9995, 0.0147], ["N", 0.1682, 0.1681, 0.0152], ["N", 0.329, 0.4955, 0.0149], ["N", 0.5005, 0.8358, 0.0127], ["N", 0.5012, 0.3355, 0.0147], ["N", 0.6671, 0.6658, 0.0162], ["N", 0.837, 0.9984, 0.0151], ["N", 0.6624, 0.163, 0.0139], ["N", 0.8334, 0.4949, 0.0153], ["N", 0.9995, 0.8298, 0.0129], ["N", 0.9949, 0.3266, 0.0138], ["Ga", 0.1645, 0.666, 0.0593], ["Ga", 0.3328, 0.0004, 0.0583], ["Ga", 0.1669, 0.1666, 0.0585], ["Ga", 0.3327, 0.4974, 0.0592], ["Ga", 0.5021, 0.836, 0.0586], ["Ga", 0.5002, 0.3336, 0.0584], ["Ga", 0.667, 0.6665, 0.059], ["Ga", 0.835, 0.0004, 0.0585], ["Ga", 0.6663, 0.1664, 0.0581], ["Ga", 0.833, 0.4992, 0.0588], ["Ga", 0.9997, 0.8334, 0.0576], ["Ga", 0.9991, 0.332, 0.0581], ["N", 0.0, 0.5, 0.0731], ["N", 0.1667, 0.8333, 0.0731], ["N", 0.0, 0.0, 0.0731], ["N", 0.1667, 0.3333, 0.0731], ["N", 0.3333, 0.6667, 0.0731], ["N", 0.3333, 0.1667, 0.0731], ["N", 0.5, 0.5, 0.0731], ["N", 0.6667, 0.8333, 0.0731], ["N", 0.5, 0.0, 0.0731], ["N", 0.6667, 0.3333, 0.0731], ["N", 0.8333, 0.6667, 0.0731], ["N", 0.8333, 0.1667, 0.0731], ["Ga", 0.0, 0.5, 0.1172], ["Ga", 0.1667, 0.8333, 0.1172], ["Ga", 0.0, 0.0, 0.1172], ["Ga", 0.1667, 0.3333, 0.1172], ["Ga", 0.3333, 0.6667, 0.1172], ["Ga", 0.3333, 0.1667, 0.1172], ["Ga", 0.5, 0.5, 0.1172], ["Ga", 0.6667, 0.8333, 0.1172], ["Ga", 0.5, 0.0, 0.1172], ["Ga", 0.6667, 0.3333, 0.1172], ["Ga", 0.8333, 0.6667, 0.1172], ["Ga", 0.8333, 0.1667, 0.1172], ["N", 0.1667, 0.6667, 0.1317], ["N", 0.3333, 1.0, 0.1317], ["N", 0.1667, 0.1667, 0.1317], ["N", 0.3333, 0.5, 0.1317], ["N", 0.5, 0.8333, 0.1317], ["N", 0.5, 0.3333, 0.1317], ["N", 0.6667, 0.6667, 0.1317], ["N", 0.8333, 1.0, 0.1317], ["N", 0.6667, 0.1667, 0.1317], ["N", 0.8333, 0.5, 0.1317], ["N", 0.0, 0.8333, 0.1317], ["N", 1.0, 0.3333, 0.1317], ["Ga", 0.1667, 0.6667, 0.1759], ["Ga", 0.3333, 1.0, 0.1759], ["Ga", 0.1667, 0.1667, 0.1759], ["Ga", 0.3333, 0.5, 0.1759], ["Ga", 0.5, 0.8333, 0.1759], ["Ga", 0.5, 0.3333, 0.1759], ["Ga", 0.6667, 0.6667, 0.1759], ["Ga", 0.8333, 1.0, 0.1759], ["Ga", 0.6667, 0.1667, 0.1759], ["Ga", 0.8333, 0.5, 0.1759], ["Ga", 0.0, 0.8333, 0.1759], ["Ga", 1.0, 0.3333, 0.1759], ["N", 0.0, 0.5, 0.1903], ["N", 0.1667, 0.8333, 0.1903], ["N", 0.0, 0.0, 0.1903], ["N", 0.1667, 0.3333, 0.1903], ["N", 0.3333, 0.6667, 0.1903], ["N", 0.3333, 0.1667, 0.1903], ["N", 0.5, 0.5, 0.1903], ["N", 0.6667, 0.8333, 0.1903], ["N", 0.5, 0.0, 0.1903], ["N", 0.6667, 0.3333, 0.1903], ["N", 0.8333, 0.6667, 0.1903], ["N", 0.8333, 0.1667, 0.1903], ["Ga", 0.0, 0.5, 0.2345], ["Ga", 0.1667, 0.8333, 0.2345], ["Ga", 0.0, 0.0, 0.2345], ["Ga", 0.1667, 0.3333, 0.2345], ["Ga", 0.3333, 0.6667, 0.2345], ["Ga", 0.3333, 0.1667, 0.2345], ["Ga", 0.5, 0.5, 0.2345], ["Ga", 0.6667, 0.8333, 0.2345], ["Ga", 0.5, 0.0, 0.2345], ["Ga", 0.6667, 0.3333, 0.2345], ["Ga", 0.8333, 0.6667, 0.2345], ["Ga", 0.8333, 0.1667, 0.2345], ["N", 0.1667, 0.6667, 0.2489], ["N", 0.3333, 1.0, 0.2489], ["N", 0.1667, 0.1667, 0.2489], ["N", 0.3333, 0.5, 0.2489], ["N", 0.5, 0.8333, 0.2489], ["N", 0.5, 0.3333, 0.2489], ["N", 0.6667, 0.6667, 0.2489], ["N", 0.8333, 1.0, 0.2489], ["N", 0.6667, 0.1667, 0.2489], ["N", 0.8333, 0.5, 0.2489], ["N", 0.0, 0.8333, 0.2489], ["N", 1.0, 0.3333, 0.2489], ["H", 0.3333, 1.0, 0.272], ["H", 0.1667, 0.1667, 0.272], ["H", 0.3333, 0.5, 0.272], ["H", 0.5, 0.8333, 0.272], ["H", 0.6667, 0.6667, 0.272], ["H", 0.6667, 0.1667, 0.272], ["H", 0.8333, 0.5, 0.272], ["H", 0.0, 0.8333, 0.272], ["H", 1.0, 0.3333, 0.272], ["O", 0.6642, 0.3329, 0.8976], ["Nb", 0.8153, 0.6372, 0.7569], ["Nb", 0.2051, 0.6228, 0.8155], ["O", 0.5422, 0.5338, 0.9], ["Hf", 0.331, 0.0032, 0.6976], ["Hf", 0.9164, 0.7125, 0.8277], ["O", 0.6243, 0.0954, 0.9115], ["Hf", 0.1574, 0.3136, 0.8523], ["O", 0.4562, 0.0107, 0.9572], ["O", 0.1343, 0.464, 0.7855], ["O", 0.3513, 0.1966, 0.959], ["Hf", 0.984, 0.8386, 0.6995], ["O", 0.2956, 0.8983, 0.897], ["O", 0.2042, 0.51, 0.8471], ["O", 0.8079, 0.6044, 0.9069], ["O", 0.9833, 0.976, 0.6741], ["O", 0.768, 0.711, 0.8562], ["O", 0.9545, 0.2317, 0.8524], ["O", 0.6605, 0.3616, 0.675], ["O", 0.862, 0.1723, 0.6734], ["Hf", 0.5352, 0.0738, 0.7558], ["O", 0.6586, 0.3215, 0.958], ["O", 0.8373, 0.7863, 0.7336], ["O", 0.1764, 0.7135, 0.7732], ["O", 0.6524, 0.0165, 0.7282], ["O", 0.1601, 0.9479, 0.727], ["O", 0.4744, 0.9741, 0.6736], ["O", 0.1546, 0.3264, 0.9576], ["O", 0.5019, 0.8322, 0.9292], ["Hf", 0.8786, 0.9143, 0.8747], ["O", 0.4785, 0.6956, 0.7242], ["O", 0.3449, 0.1637, 0.9046], ["Hf", 0.1007, 0.4258, 0.9262], ["O", 0.3633, 0.6758, 0.6741], ["O", 0.5019, 0.5404, 0.9608], ["O", 0.864, 0.6627, 0.6741], ["O", 0.1779, 0.5075, 0.7222], ["O", 0.8393, 0.9588, 0.8348], ["Hf", 0.5059, 0.1786, 0.9297], ["O", 0.1622, 0.8566, 0.674], ["Nb", 0.3433, 0.5314, 0.703], ["O", 0.7964, 0.6095, 0.9611], ["O", 0.2324, 0.1776, 0.85], ["O", 0.1863, 0.3758, 0.6743], ["O", 0.6384, 0.0397, 0.7916], ["O", 0.4739, 0.1746, 0.7257], ["O", 0.7893, 0.1098, 0.9594], ["O", 0.7326, 0.8279, 0.9073], ["O", 0.1969, 0.8003, 0.9601], ["O", 0.3689, 0.3966, 0.7283], ["Hf", 0.0506, 0.5296, 0.7535], ["O", 0.9207, 0.3779, 0.9049], ["O", 0.8745, 0.4939, 0.7779], ["Hf", 0.6624, 0.651, 0.9342], ["O", 0.0646, 0.2214, 0.7317], ["O", 0.5502, 0.376, 0.8362], ["Hf", 0.1804, 0.9044, 0.7692], ["O", 0.6421, 0.0289, 0.8528], ["Hf", 0.6624, 0.5084, 0.8723], ["Hf", 0.842, 0.4858, 0.6971], ["O", 0.3901, 0.9064, 0.7284], ["Hf", 0.4986, 0.3508, 0.7048], ["O", 0.4774, 0.4897, 0.6759], ["Hf", 0.8207, 0.4639, 0.9316], ["Hf", 0.1856, 0.1743, 0.9317], ["O", 0.7638, 0.2646, 0.8311], ["Hf", 0.7164, 0.3902, 0.8091], ["O", 0.2223, 0.1115, 0.7806], ["O", 0.9858, 0.4773, 0.9583], ["Hf", 0.2216, 0.0137, 0.8736], ["O", 0.7284, 0.598, 0.7945], ["O", 0.9851, 0.1733, 0.7921], ["O", 0.8353, 0.0766, 0.8974], ["O", 0.984, 0.7942, 0.7845], ["O", 0.0703, 0.0287, 0.8988], ["O", 0.5473, 0.2409, 0.7862], ["O", 0.2871, 0.3484, 0.8089], ["Nb", 0.5393, 0.8702, 0.7031], ["O", 0.2342, 0.6224, 0.9215], ["Nb", 0.7022, 0.9733, 0.9292], ["Hf", 0.4858, 0.9705, 0.8244], ["O", 0.3614, 0.1817, 0.6754], ["Hf", 0.1581, 0.2586, 0.7712], ["Nb", 0.3239, 0.8161, 0.9301], ["Hf", 0.0054, 0.3034, 0.6998], ["O", 0.095, 0.6874, 0.8303], ["O", 0.3753, 0.9735, 0.7849], ["O", 0.3888, 0.7668, 0.821], ["O", 0.0497, 0.0351, 0.9591], ["O", 0.8269, 0.5198, 0.8441], ["O", 0.9837, 0.4724, 0.6724], ["Hf", 0.7697, 0.211, 0.8783], ["O", 0.9717, 0.6479, 0.728], ["O", 0.036, 0.8773, 0.8539], ["O", 0.7035, 0.8339, 0.9605], ["O", 0.6546, 0.8605, 0.6744], ["Hf", 0.8201, 0.1084, 0.8175], ["O", 0.894, 0.3722, 0.7257], ["Hf", 0.3747, 0.2251, 0.8149], ["O", 0.6865, 0.4865, 0.7289], ["O", 0.1665, 0.32, 0.8986], ["O", 0.3734, 0.0572, 0.8403]]}, "definitions": "The barrier for holes is the channel's valence edge less the insulator's, and that for electrons is the insulator's conduction edge less the channel's. By our own rule, the glass's valence edge passes over one filled level for every 20 anions, which in oxides usually puts it 0.2 to 0.7 eV under the highest, and with nitrogen can put it further. Its conduction edge passes over up to as many empty levels that are spread over fewer than ten atoms.", "run_times": ["r²SCAN and HSE06 on the channel's crystal (4 atoms): 11 s on 16 vCPUs (Intel Xeon).", "melt, quench and vibrations of the glass with PET-MAD, 6 runs (93 atoms): 2,270 to 2,633 s each on 4 vCPUs (AMD EPYC).", "r²SCAN relaxation of the glass in the DFT code, 6 runs (93 atoms): 191 to 855 s each on 16 vCPUs (AMD EPYC, Intel Xeon).", "levels of the glass in the DFT code, once with HSE06 and twice with dielectric-dependent PBE0, 6 runs (93 atoms): 351 to 581 s each on 16 vCPUs (AMD EPYC).", "melt and quench of the insulator on the channel with PET-MAD, 10 runs (270 atoms): 647 to 4,005 s each on 16 vCPUs (AMD EPYC, Intel Xeon).", "r²SCAN relaxation of the stack in the DFT code, 10 runs (360 atoms): 388 to 1,574 s each on 16 vCPUs (AMD EPYC, Intel Xeon)."]}